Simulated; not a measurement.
{"formula": "FrTe2O6", "space_group": "R-3m", "property": "relaxed structure and formation energy", "method": {"name": "r²SCAN", "program": "our DFT code", "known_error": "On oxides and halides in our tests, it missed measured formation enthalpies by 0.07 eV per atom and volumes by 1% on average."}, "notes": ["A learned potential took the relaxation's first steps, and DFT finished it. No distortion of lower symmetry was looked for, except any that an order of spins or orbitals brings, so the crystal may be unstable against one.", "The values with spin–orbit coupling rest on a further run, with no atom moved. All the others leave it out. In our tests on six compounds, our DFT code and VASP differed by 0.01 eV per atom on average in the coupling's effect on the formation energy.", "The hull is built from a list of measured and predicted phases of these elements, in the same method. Most of those were relaxed by a learned potential and then loosely by DFT, which in a few left the potential's cell as it was.", "A label such as Te1 counts that element's sites, in the structure's order.", "Nearly all the compounds of Fr from which the hull is built are copies of like elements' compounds, so a missing competing phase is likelier than usual.", "Francium has no stable isotope, so this crystal is radioactive."], "values": {"formation_energy_eV_per_atom": -1.271, "energy_above_hull_meV_per_atom": 0, "band_gap_eV": 0.93, "gap_is_direct": false, "least_direct_gap_eV": 0.94, "density_g_per_cm3": 6.66, "volume_Å3_per_atom": 15.9, "magnetic_order": "none", "formation_energy_with_spin_orbit_eV_per_atom": -1.254, "band_gap_with_spin_orbit_eV": 0.93, "least_direct_gap_with_spin_orbit_eV": 0.94, "dimensions_of_bonding": 3, "is_polar": false, "nearest_neighbours_Å": {"Te–O": 1.9, "Fr–O": 3.22}, "neighbours": {"Fr": "15 O (6 at 3.22 to 3.23 and 9 at 3.68 to 3.71 Å) [3 more O at 3.89 Å]", "Te1": "6 O at 2.10 Å [TeO₆ octahedron]", "Te2": "6 O (2 at 1.90 and 4 at 1.95 Å) [TeO₆ octahedron, angles 87 to 93°]", "O1": "2 Te at 1.95 Å (139° apart) and 2 Fr at 3.23 and 3.68 Å", "O2": "2 Te at 1.90 and 2.10 Å (137° apart) and 3 Fr (1 at 3.22 and 2 at 3.71 Å)"}, "lowest_mixture_of_other_formulas": [{"formula": "Te2O5", "space_group": "P2_1", "share_of_atoms": 0.389, "formation_energy_eV_per_atom": -1.001, "structure_is_from": "the Materials Project"}, {"formula": "Fr2TeO4", "space_group": "Pnma", "share_of_atoms": 0.389, "formation_energy_eV_per_atom": -1.484, "structure_is_by_analogy": true}, {"formula": "TeO3", "space_group": "R-3c", "share_of_atoms": 0.222, "formation_energy_eV_per_atom": -0.932, "structure_is_from": "the Materials Project"}], "energy_above_that_mixture_meV_per_atom": -97}, "structure": {"cell": {"a": 7.333, "c": 18.436}, "sites": [["Fr", "6c", 0, 0, 0.3767], ["Te", "3a", 0, 0, 0], ["Te", "9d", 0.5, 0, 0.5], ["O", "18h", 0.1294, 0.8706, 0.1853], ["O", "18h", 0.1353, 0.8647, 0.9344]], "relaxed_in": "r²SCAN", "before_relaxation": {"source": "a guess, made by putting other elements into another crystal's structure, with its cell estimated from like compounds, by learned potentials and a fit to DFT's volumes", "space_group": "R-3m", "cell": {"a": 7.386, "c": 18.557}, "sites": [["Fr", "6c", 0, 0, 0.3772], ["Te", "3a", 0, 0, 0], ["Te", "9d", 0.5, 0, 0.5], ["O", "18h", 0.1299, 0.8701, 0.1853], ["O", "18h", 0.136, 0.864, 0.9347]]}}, "notes_on_the_results": {"notes": ["Through its 6 O, each Te shares corners with 6 Te (Te–O–Te 137 to 139°). That count leaves out Fr.", "The formation energy is relative to bcc Fr (a calculated form, as the solid has never been made), trigonal Te and O₂ molecules.", "Another structure of this formula, one built by analogy with a form of CsTe₂O₆, in space group Fd-3m, lies 8 meV per atom above the crystal.", "The relaxed crystal is itself among the listed phases, one built by analogy with a form of CsTe₂O₆.", "No moments survive from a start with parallel spins.", "The band gap is indirect, from a point near k = (0.17, 0.17, 1.5) to the zone-boundary point k = (0, 0, 1.5). At their nearest, the two edges' k-points lie 0.29 Å⁻¹ apart. The least direct gap lies at the zone-boundary point k = (0, 0, 1.5). Here k is in the reciprocal axes of the conventional cell.", "At its size, the gap in r²SCAN is typically 20 to 40% too narrow, by our tests, and can be under half the real one."]}, "run_times": {"relaxation_and_ground_state": ["The learned potential PET-MAD, first guess at the structure, which DFT may not use (18 atoms): 13 s on 4 vCPUs (Intel Xeon).", "Our DFT code, r²SCAN single point, 2 runs (18 atoms, 3×3×3 k-mesh): 11 s and 50 s (spin-polarised) on 4 vCPUs (Intel Xeon).", "Our DFT code, r²SCAN relaxation (18 atoms, 3×3×3 k-mesh, 11 steps): 2.8 min on 4 vCPUs (Intel Xeon).", "Our DFT code, r²SCAN relaxation (18 atoms, 5×5×5 k-mesh, 2 steps): 21 s on 16 vCPUs (Intel Xeon).", "Our DFT code, r²SCAN single point with band energies, 2 runs (18 atoms, 50 k-points): 29 s (bands at 33 k-points) and 31 s (bands at 11 k-points) on 4 vCPUs (Intel Xeon).", "Our DFT code, r²SCAN+SOC single point with band energies (18 atoms, 3×3×3 k-mesh, bands at 9 k-points): 47 s on 16 vCPUs (Intel Xeon).", "Together these used 38 vCPU-minutes."]}}